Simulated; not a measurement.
{"formula": "KSc(C2O4)2·2H2O", "space_group": "P6_222", "property": "band gap under pressure", "method": {"name": "r²SCAN+rVV10, from cells of slightly less and more volume with the shape and atoms relaxed, at 0 K", "program": "dft", "known_error": "In our tests of r²SCAN on nine mostly stiff crystals without moments, the gap's dE/d ln V was on average 1.0 eV from the measured one and its dE/dP 7 meV per GPa, though a soft crystal's error per GPa can be many times that."}, "notes": ["The remaining notes are on the crystal's structure and ground state.", "The gap in r²SCAN+rVV10 is typically 20 to 30% too narrow, by our tests."], "caution": "Some of these results are doubtful; see the notes after them.", "values": {"gap_slope_with_pressure_meV_per_GPa": 21.6, "gap_slope_with_log_volume_eV": -1.0, "least_direct_gap_slope_with_log_volume_eV": -0.17, "hydrostatic_bulk_modulus_GPa": 46.4}, "structure": {"cell": {"a": 8.764, "c": 11.54}, "sites": [["K", "3a", 0, 0, 0], ["Sc", "3c", 0.5, 0, 0], ["H", "12k", 0.0989, 0.3449, 0.1841], ["C", "6j", 0.2084, 0.4168, 0.5], ["C", "6j", 0.3091, 0.6182, 0.5], ["O", "6h", 0.229, 0, 0.5], ["O", "12k", 0.079, 0.3422, 0.5666], ["O", "12k", 0.2417, 0.552, 0.7746]], "relaxed_in": "r²SCAN+rVV10", "starting_structure": "a calculated one from the Materials Project"}, "ground_state": {"method": "r²SCAN+rVV10", "program": "dft", "energy_above_hull_meV_per_atom": 62, "band_gap_eV": 3.78, "magnetic_order": "none"}, "notes_on_the_results": {"notes": ["With 2% less and more volume (steps of 0.02 in ln V), and the shape and atoms relaxed, the pressure changes by +0.97 and −0.88 GPa, which is a bulk modulus of 46.4 GPa. Each 1% of volume changes a by 0.43% and c by 0.14%.", "The r²SCAN+rVV10 gap changes by +18 meV when squeezed and by −22 meV when stretched, so dE/d ln V is −1.00 eV and dE/dP is 21.6 meV per GPa.", "The least direct gap changes by +1 meV when squeezed and by −6 meV when stretched, so its dE/d ln V is −0.17 eV and its dE/dP is 3.8 meV per GPa. The two sides differ, so that slope is rough.", "A slope of under 1 eV in the volume is within the method's error, so even its sign is unsure."]}, "run_times": {"this_property": ["r²SCAN+rVV10 relaxation in a fixed cell, 5 runs (60 atoms, 100 k-points): from 50 s (2 steps) to 75 s (5 steps) on 16 vCPUs (AMD EPYC), summing to 5.2 min.", "r²SCAN+rVV10 single point with band energies, 3 runs (60 atoms, 18 k-points, bands at 26 k-points): 38 to 39 s each on 16 vCPUs (AMD EPYC), summing to 1.9 min.", "Together these used 1.9 vCPU-hours."]}}